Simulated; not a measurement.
{"formula": "MgGaVO4", "space_group": "P4_1", "property": "orbital make-up of the electronic states", "method": {"name": "r²SCAN+U (U = 1 eV on V), with Löwdin's projections of the states", "program": "our DFT code", "known_error": "In our tests on eleven compounds of Cr to Ni, VASP's U, which acts on other orbitals than our DFT code's, gave the d states 1 to 9 points more of the valence edge, in one made the lowest empty state another band's, and moved the d states' centre up by up to 0.4 eV and the anion's p down by up to 0.6 in the five where those were compared, while another choice of orbitals often changes a share by 10 to 60% of itself."}, "notes": ["Our DFT code projects the states on free atoms' orbitals, made orthogonal by Löwdin's method, and our own script averages over energy, so counts and shares are approximate.", "A shell's centre is the mean energy of the middle 80% of its filled states, over all its element's atoms, and its marks are the means around their 10% and 90% points. Its count includes its share of the bonds, so a formally empty shell has one too.", "What a shell has below the lowest energy that is counted, as in the 2s bands of N, O and F, is left out, so its count can be short.", "Energies are from the valence-band top, and states are counted down to −12 eV, or −17 for Ga 4s. A shell may have gaps between its marks, so its centre is a mean and needn't be a level. Weight in a distant band can pull a mark far out, and the centre too.", "The U lowers the filled states of the shell that it acts on and raises the empty ones, so these figures depend on its size.", "The shares of the highest filled and the lowest empty state are means over any states that are degenerate with them. Those within 0.3 eV can differ, since a flatter band nearby can outweigh that state.", "The rest of the states lies in shells that aren't named, such as most elements' outer s, or in no orbital, as between the atoms. Most metals' empty p shells aren't projected on, so their neighbours' counts and shares take in part of that weight.", "The remaining notes are on the crystal's structure and ground state.", "In our tests on oxides, the gap in r²SCAN with a U missed measured ones by 0.5 eV on average, and was about as often too wide as too narrow.", "r²SCAN+U can choose the wrong magnetic order, or give one to a crystal that really has none.", "With a U, an order of the d orbitals can distort a crystal far more than it really does."], "caution": "The crystal's structure or ground state is in some doubt; see the notes after the results.", "values": {"filled_shells": {"Ga 4s": {"electrons_per_atom": 0.5, "centre_eV": -7.09, "lower_mark_eV": -7.6, "upper_mark_eV": -4.2}, "Ga 4p": {"electrons_per_atom": 0.7, "centre_eV": -5.28, "lower_mark_eV": -6.2, "upper_mark_eV": -3.5}, "V 3d": {"electrons_per_atom": 3.1, "centre_eV": -2.06, "lower_mark_eV": -5.8, "upper_mark_eV": -0.1}, "O 2p": {"electrons_per_atom": 5.1, "centre_eV": -3.99, "lower_mark_eV": -6.3, "upper_mark_eV": -2.5}}, "shares_within_0.3_eV_of_the_valence_band_top_percent": {"V 3d": 80, "O 2p": 17, "Ga 4s": 1, "Ga 4p": 1, "the rest": 2}, "shares_within_0.3_eV_of_the_conduction_band_bottom_percent": {"V 3d": 88, "O 2p": 10, "Ga 4s": 1, "the rest": 1}, "shares_of_the_highest_filled_state_percent": {"V 3d": 83, "O 2p": 16, "Ga 4s": 1, "the rest": 1}, "shares_of_the_lowest_empty_state_percent": {"V 3d": 87, "O 2p": 9, "Ga 4s": 2, "the rest": 2}}, "structure": {"cell": {"a": 5.97, "c": 8.302}, "sites": [["Mg", "4a", 0.2467, 0.2479, 0], ["Ga", "4a", 0.0012, 0.7533, 0.1239], ["V", "4a", 0.2525, 0.5005, 0.3765], ["O", "4a", 0.0207, 0.2431, 0.3871], ["O", "4a", 0.0246, 0.7503, 0.3639], ["O", "4a", 0.2374, 0.4808, 0.6152], ["O", "4a", 0.2521, 0.5248, 0.1318]], "relaxed_in": "r²SCAN+U (U = 1 eV on V)", "starting_structure": "a calculated one from the Open Quantum Materials Database"}, "ground_state": {"method": "r²SCAN+U", "program": "our DFT code", "energy_above_hull_meV_per_atom": 33, "magnetic_order": "antiferromagnetic"}, "notes_on_the_results": {"notes": ["The remaining notes are on the crystal's structure and ground state.", "The crystal's relaxation began in space group P4_122 with 28 atoms in the primitive cell, and didn't keep that symmetry.", "The crystal lies 33 meV per atom above another structure of this formula, one from OQMD in space group P4_122.", "The electrons with a U may settle in several states, and this is the lowest that a search found in this cell."]}, "run_times": {"this_property": ["Our DFT code, r²SCAN+U single point with density of states (56 atoms, 3×3×3 k-mesh, 7×7×7 k-mesh for the density of states, spin-polarised): 4.3 min on 16 vCPUs (AMD EPYC)."]}}